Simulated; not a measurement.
{"formula": "Cu2O(SO4)", "space_group": "C2/m", "property": "relaxed structure and ground state", "method": {"name": "PBE+D3", "program": "dft", "in_general": "The crystal is relaxed with density functional theory in a plane-wave PAW code, using PBE+D3, with spin. That is PBE, a GGA functional, with the D3(BJ) correction for dispersion forces. DFT starts from a learned potential's guess (PET-MAD or PET-OMat) where that lies near the starting structure, and from the starting structure too where the guess goes far. A few collinear magnetic orders are tried wherever a moment survives, and the relaxation keeps the starting symmetry unless such an order lowers it. All this is at 0 K, for perfectly ordered crystals, without zero-point energy, spin–orbit coupling or a Hubbard U."}, "caution": "Some of these results are doubtful; see the notes after them.", "structure": {"cell": {"a": 9.379, "b": 6.352, "c": 7.715, "beta": 122.51}, "sites": [["Cu", "4e", 0.25, 0.25, 0], ["Cu", "4i", 0.0773, 0, 0.2209], ["S", "4i", 0.406, 0, 0.6835], ["O", "4i", 0.149, 0, 0.0186], ["O", "4i", 0.304, 0, 0.4557], ["O", "4i", 0.3042, 0, 0.7757], ["O", "8j", 0.0189, 0.3065, 0.7479]], "relaxed_in": "PBE+D3", "starting_structure": "a measured one from the Crystallography Open Database", "before_relaxation": {"space_group": "C2/m", "cell": {"a": 9.37, "b": 6.319, "c": 7.639, "beta": 122.34}, "sites": [["Cu", "4e", 0.25, 0.25, 0], ["Cu", "4i", 0.0721, 0, 0.2182], ["S", "4i", 0.3976, 0, 0.6843], ["O", "4i", 0.1514, 0, 0.0217], ["O", "4i", 0.2947, 0, 0.4593], ["O", "4i", 0.2962, 0, 0.7768], ["O", "8j", 0.0084, 0.3094, 0.7502]]}}, "values": {"volume_Å3_per_atom": 12.11, "density_g_per_cm3": 4.1, "formation_energy_eV_per_atom": -0.892, "band_gap_eV": 0.33, "least_direct_gap_eV": 0.4, "magnetic_order": "antiferromagnetic", "net_spin_moment_μB_per_formula_unit": 0.0, "largest_atomic_spin_moment_μB": 0.51}, "measured": ["Measured at an unlisted temperature: a = 9.370 Å, b = 6.319 Å, c = 7.639 Å and β = 122.34° (Effenberger, Monatshefte für Chemie - Chemical Monthly, 1985; COD 9009694). The relaxed volume is 1.4% larger. In the measured cell, the relaxed fractional coordinates put every atom within 0.11 Å of its measured place."], "notes_on_the_results": {"notes": ["Relaxed Cu₂O(SO₄): space group C2/m, 16 atoms in the primitive cell, 12.11 Å³ per atom, 4.10 g/cm³", "Neighbours: Cu1 has 6 O (2 at 1.89, 2 at 2.02 and 2 at 2.59 Å). Cu2 has 5 O at 1.91 to 2.21 Å [distorted CuO₅ trigonal bipyramid]. S has 4 O (1 at 1.47, 1 at 1.48 and 2 at 1.52 Å). O1 has 4 Cu (2 at 1.89, 1 at 1.92 and 1 at 2.00 Å). O2 has 1 S at 1.48 Å and 1 Cu at 1.91 Å (S–O–Cu 143°). O3 has 1 S at 1.47 Å and 2 Cu at 2.59 Å. O4 has 1 S at 1.52 Å and 2 Cu at 2.02 and 2.21 Å. The shortest Cu–Cu distance is 2.90 Å.", "Formation energy: −0.892 eV per atom, from fcc Cu (space group Fm-3m), orthorhombic S₈ (space group Fddd) and O₂ molecules.", "Magnetism: antiferromagnetic, with no net moment. Spins are parallel out to 2.90 Å, and opposed in half of the Cu1–Cu2 pairs at 3.04 Å and in all of the Cu1–Cu1 pairs at 3.18 Å. The spins form (010) layers 1.6 Å apart, two up and two down. The moments within atomic spheres, whose radii are about 0.4 of each atom's shortest bond and so grow with it, are Cu1 ±0.45, Cu2 ±0.51, O1 ±0.22, O4 ±0.03 μB.", "This is the lowest state found from 15 collinear starts. On the structure relaxed from parallel spins, rougher runs with fewer k-points give the states these energies in meV per Cu, by the share of pairs that are opposed: none of Cu2–Cu2 at 2.90 Å, half of Cu1–Cu2 at 3.04 Å, none of Cu1–Cu1 at 4.71 Å and none of Cu2–Cu2 at 4.91 Å, −9.5; this order (none of Cu2–Cu2 at 2.90 Å, half of Cu1–Cu2 at 3.04 Å, none of Cu1–Cu1 at 4.71 Å and all of Cu2–Cu2 at 4.91 Å), −9.3; all of Cu2–Cu2 at 2.90 Å, half of Cu1–Cu2 at 3.04 Å, all of Cu1–Cu1 at 4.71 Å and none of Cu2–Cu2 at 4.91 Å, −3.3; none of Cu2–Cu2 at 2.90 Å, all of Cu1–Cu2 at 3.04 Å, none of Cu1–Cu1 at 4.71 Å and none of Cu2–Cu2 at 4.91 Å, 0. With each relaxed and with the full k-points, this state lies 12.4 meV per Cu below the state that parallel spins led to. The order that is lowest in the list has no final run to set against this one, so the pattern of the opposed spins is in doubt. Some spins of a parallel start turned over by themselves, so there is no relaxed parallel state to compare with. The list leaves out further states, from −2.2 up. In the list, the state at 0 is a metal.", "This order shifts atoms by up to 0.03 Å, which is averaged out in the structure above. Before that averaging, Cu1 has 6 O (4 at 1.89 to 2.03 and 2 at 2.58 to 2.61 Å).", "Band gap (PBE+D3): 0.33 eV, indirect. The least direct gap is 0.40 eV. That is in the zone of the magnetic cell, which is twice as large as the crystal's primitive cell and folds its bands."], "on_the_method": {"caveats": ["The order that is lowest in the list has no final run to set against this one, so the pattern of the opposed spins is in doubt."]}}, "run_times": {"this_calculation": ["PBE+D3 single point (16 atoms, 48 k-points, spin-polarised): 27 s on 4 vCPUs (Intel Xeon).", "PBE+D3 relaxation, 3 runs (spin-polarised): from 26 s (16 atoms, 192 k-points, 8 steps) to 30 s (16 atoms, 192 k-points, 7 steps) on 16 vCPUs, summing to 83 s.", "PBE+D3 single point, 6 runs (16 atoms, light settings): from 12 s (100 k-points) to 21 s (120 k-points, spin-polarised) on 4 vCPUs (Intel Xeon), summing to 1.8 min.", "PBE+D3 single point, 15 runs (spin-polarised): from 6 s (16 atoms, 100 k-points, light settings) to 61 s (32 atoms, 252 k-points) on 16 vCPUs, summing to 3.8 min.", "PBE+D3 single point with band energies, 3 runs (32 atoms, 252 k-points, spin-polarised): from 46 s (bands at 27 k-points) to 1.8 min (bands at 126 k-points) on 16 vCPUs, summing to 4.2 min.", "s-dftd3, D3 dispersion energies at several volumes (16 atoms): 1 s on 4 vCPUs (AMD EPYC).", "Together these used 2.6 vCPU-hours."]}}